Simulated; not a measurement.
{"formula": "Rb3Sr2PaTe6", "space_group": "C2/m", "property": "spin–orbit splittings at the band edges", "method": {"name": "r²SCAN with spin–orbit coupling", "program": "dft", "known_error": "In our tests on 11 semiconductors with no atom heavier than tellurium, r²SCAN's split-off energies were typically 5% under the measured ones (in Carrier and Wei, arXiv:cond-mat/0403409), while its gaps are usually too narrow, and its spin splittings have had only one test against measurement (Sakano et al., arXiv:1205.3005)."}, "notes": ["The bands, and so the gap, were made self-consistent with spin–orbit coupling, with no atom moved.", "The crystal has an inversion, which with time reversal keeps every level twofold, so no band's spins are split.", "Coordinates of k are in the reciprocal axes of the conventional cell.", "The remaining notes are on the crystal's structure and ground state.", "Few compounds of Pa have been made, so a missing competing phase is likelier than usual.", "The gap in r²SCAN+rVV10 is typically 20 to 30% too narrow, by our tests.", "With spin–orbit coupling a gap in r²SCAN+rVV10 is usually too narrow, so it needn't be nearer the real one than the gap without."], "values": {"r²SCAN_gap_without_the_coupling_eV": 1.5, "r²SCAN_gap_with_the_coupling_eV": 1.28, "valence_top_at": "Γ", "conduction_bottom_at": "zone-boundary point k = (0, 0, 0.5)", "valence_spin_splitting_meV": 0, "valence_spin_splitting_coefficient_α_eV_Å": 0, "conduction_spin_splitting_meV": 0, "conduction_spin_splitting_coefficient_α_eV_Å": 0}, "structure": {"cell": {"a": 8.136, "b": 14.066, "c": 8.801, "beta": 107.92}, "sites": [["Rb", "2a", 0, 0, 0], ["Rb", "4g", 0, 0.3247, 0], ["Sr", "4h", 0, 0.1655, 0.5], ["Pa", "2d", 0, 0.5, 0.5], ["Te", "4i", 0.2661, 0, 0.7102], ["Te", "8j", 0.222, 0.3467, 0.7069]], "relaxed_in": "r²SCAN+rVV10", "starting_structure": "a calculated one from the Alexandria database"}, "ground_state": {"method": "r²SCAN+rVV10", "program": "dft", "energy_above_hull_meV_per_atom": 0, "magnetic_order": "none"}, "notes_on_the_results": {"notes": ["Without the coupling, neither edge is a threefold level that lies clear of the other bands, so no split-off energy is given."]}, "run_times": {"this_property": ["r²SCAN single point (12 atoms, 3×3×3 k-mesh): 16 s on 4 vCPUs (Intel Xeon).", "r²SCAN single point (12 atoms, 100 k-points): 13 s on 16 vCPUs (Intel Xeon).", "r²SCAN single point with band energies, 2 runs (12 atoms, 3×3×3 k-mesh): 12 s (bands at 60 k-points) and 13 s (bands at 76 k-points) on 16 vCPUs (AMD EPYC).", "r²SCAN+SOC single point with band energies (12 atoms, 3×3×3 k-mesh, with a search for the band edges over many further k-points): 11 s on 16 vCPUs (AMD EPYC).", "Together these used 14 vCPU-minutes."]}}